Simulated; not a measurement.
{"property": "XPS core-level shifts at a defect", "host": "diamond", "formula": "C", "space_group": "Fd-3m", "defect": "Si on a site of C next to an interstitial H", "symbol": "Si_C–H_i(+1)", "charge": 1, "series": ["Core-level shifts of Si in diamond"], "method": "Every value is calculated by DFT, and not measured, in the plane-wave PAW program VASP 6.6.1. The cell has 216 sites, on a lattice from r²SCAN in our DFT code, with one mean-value k-point, a cutoff of 410 eV and the PAW files C, H and Si_GW. The start is the lowest state of this charge in an earlier search of many sites, shapes and spins, in r²SCAN and HSE06. Its relaxation is in the meta-GGA r²SCAN, as a closed shell. That state's bonds, charges and core levels are used to choose at most three atoms, within 5.5 Å of the defect. On that structure, r²SCAN, the screened hybrid HSE06 and the GGA PBEsol give each one's binding energy as the difference of two total energies (ΔSCF), without and with a whole core hole. Its electron leaves the cell, the valence electrons relax, and the atoms and the other core electrons are held. The hole has no spin, and there is no spin–orbit coupling. Such an energy holds a constant of the PAW file, so only its shift is given, from a reference in the same supercell. Our own code aligns each cell with the perfect one by its far atoms' core levels, and takes out the potential of a charged defect's images, as Kumagai and Oba's point charges (Phys. Rev. B 89, 195205) in the crystal's calculated static permittivity. The warm-ups start from neutral atoms' density, which in a charged cell draws a harmless warning from VASP's mixer (BRMIX).", "definitions": "A positive shift is to a higher binding energy. It's that between two peaks of one sample, with one Fermi level, in the limit of few defects. A defect that moves the Fermi level also moves all the peaks together, which isn't counted. A charged defect's own potential is counted, with no screening by free carriers or by a nearby defect of the other sign. The initial-state part is from the Kohn–Sham core level in the ground state, and the screening part is the rest, which is negative where the electrons screen the hole better than at the reference. The final state is the one that an SCF with a closed shell reached, and there are no satellites, widths or intensities. Few atoms lie beside a dilute defect, so a shift doesn't show that its peak could be seen. A small v is a vacancy.", "lab_check": "This method missed its lab check, whose mark was a mean miss of 25%. On 36 shifts of a host's atom with one or two known bonds changed, r²SCAN's mean miss was 0.63 eV, or 56% of the measured shifts' mean size (59% in HSE06 and 52% in PBEsol). Of the 34 that were measured at 0.3 eV or more, it gave 33 the right sign and 1 almost no shift, but it gave the smaller shift of Si–H in silicon the wrong sign. All are lines of O, C, Si, Ge or As, so no metal's line was checked, and none was measured at a lone defect in a bulk crystal. They are of the same bond at a surface, at an interface or in a film, where its strain, screening and charge differ. Our shift was too large in 13 of the 14 where our defect was charged (mostly O–H), and too small in 15 of the 22 where it was neutral. On 6 shifts between two forms of a guest, mostly in heavily doped or implanted samples, r²SCAN's mean miss was 2.55 eV (89%), with every sign right. Most of that miss is from two shifts in SiO₂ between forms of opposite charge, which it made about 2.5 times too large.", "known_error": "In our tests in r²SCAN, a cell about twice as large moved 35 shifts at 16 charged defects by a mean 0.02 eV (1.5% of their mean size) and at most 0.08, and 12 shifts at 6 neutral ones by a mean 0.04 eV (6%) and at most 0.15, at a deep defect in silicon. A cutoff of 600 eV with harder PAW files for the light elements moved 20 shifts by a mean 0.01 eV (0.7%). Like atoms' core levels in the perfect cells differ by up to 0.04 eV, and mostly by under 0.01, so a shift of under 0.1 eV means little. Searching 61 defects again, with three times the random moves, found a lower state at 7 of their 183 stable charges (4%).", "notes": ["H has no core level.", "With one k-point, atoms that should be alike beside a deep defect in silicon can differ in their places and shifts, and the most shifted of them is the one given. This host has shown the same error.", "In our tests on a few gas molecules, the frozen core of this PAW file for Si made Si 2p shifts about 10% larger than all-electron ΔSCF's in PySCF with bonds to F or Cl, and about 20% with bonds to O."], "lines": [{"line": "Si 2p", "atom": "Si2", "which": "the defect's own Si", "neighbours_in_r²SCAN": "4 C at 1.72 to 1.74 Å", "against": "the line of Si_C(0) in the same crystal", "shift_eV": {"r²SCAN": 0.94, "HSE06": 0.96, "PBEsol": 0.93}, "agreement_between_methods": "The three methods agree on the sign. They span 0.03 eV, or 3% of their mean size.", "parts_in_r²SCAN_eV": {"initial_state": 0.95, "screening": -0.01}, "alignment_and_images_included_in_r²SCAN_eV": 0.64, "reference_sites_in_r²SCAN": [{"neighbours": "4 C at 1.72 Å"}]}, {"line": "C 1s", "atom": "C4", "which": "the C whose bonds the defect changes most, or one of several such, which is on or near a site of its own, 1.1 Å from the nearest part of the defect", "neighbours_in_r²SCAN": "1 H at 1.15 Å and 3 C at 1.46 to 1.53 Å", "against": "the line of C in the perfect crystal", "no_value": {"r²SCAN": "With the core hole, the far atoms feel about half of the usual charge or less, by a rough test of ours. So unless a filled defect level is only polarised, the valence band may have given the defect much of an electron, leaving a hole spread over the cell, whose energy this cell can't give."}}, {"line": "C 1s", "atom": "C5", "which": "of the C at and around the defect, the one with the largest negative initial-state shift, which is on or near a site of its own, 1.7 Å from the nearest part of the defect", "neighbours_in_r²SCAN": "3 C at 1.52 Å and 1 Si at 1.72 Å", "against": "the line of C in the perfect crystal", "shift_eV": {"r²SCAN": -0.54, "HSE06": -0.57, "PBEsol": -0.48}, "agreement_between_methods": "The three methods agree on the sign. They span 0.09 eV, or 17% of their mean size.", "parts_in_r²SCAN_eV": {"initial_state": -0.61, "screening": 0.07}, "alignment_and_images_included_in_r²SCAN_eV": 0.7, "reference_sites_in_r²SCAN": [{"neighbours": "4 C at 1.54 Å"}]}], "structure_in_r²SCAN": {"shape": "One H lies between the sites, with 2 C at 1.13 to 1.15 Å. One Si lies on a 4-fold site of C, with 4 C at 1.72 to 1.74 Å. Those two atoms are 2.45 Å apart. Of the host's other atoms, these have drawn apart: C–C from 1.54 to 2.13 Å.", "largest_force_eV_per_Å": 0.03, "triplet_above_the_closed_shell_at_this_structure_and_k_point_eV": 1.93, "nearest_and_most_shifted_atoms": {"columns": "atom, x, y and z (Å from the defect's middle), and initial-state shift (eV; C 1s and Si 2p) from its own site in the perfect crystal, or for one of the defect's own atoms from its reference", "rows": ["H1 0.977 0.657 0.344 –", "Si2 -0.977 -0.657 -0.344 +0.95", "C3 1.870 0.073 0.705 +2.09", "C4 0.684 1.331 -0.535 +2.24", "C5 -1.964 -1.648 -1.343 -0.61", "C6 -1.971 0.342 0.642 -0.53", "C7 0.036 -1.647 0.652 -0.32", "C8 -0.022 0.361 -1.380 -0.09", "C9 -0.131 2.082 0.520 +1.32", "C10 0.867 -0.727 1.524 +1.25", "C11 2.627 1.111 1.470 +1.12", "C12 2.618 -0.683 -0.338 +1.17", "C13 1.720 2.065 -1.263 +1.08", "C14 -0.070 0.232 2.338 +1.03", "C15 -0.988 1.159 1.453 +1.07", "C16 1.694 2.005 2.323 +0.92"]}, "references": {"Si_C(0)": "One Si lies on a 4-fold site of C, with 4 C at 1.72 Å."}, "primitive_cell_Å": ["0.0000 1.7799 -1.7799", "-1.7799 -1.7799 0.0000", "0.0000 1.7799 1.7799"], "supercell_matrix": [[-3, 0, 3], [-3, 0, -3], [-3, -6, -3]], "nearest_image_Å": 10.7}, "run_times": ["r²SCAN relaxation in VASP, with core levels and a triplet's single point (217 atoms): 526 s on 16 vCPUs (AMD EPYC).", "r²SCAN relaxation of the perfect cell in VASP, with core levels and Bader charges (216 atoms): 156 s on 16 vCPUs (AMD EPYC).", "r²SCAN relaxation in VASP, with core levels, a triplet's single point and Bader charges (216 atoms): 265 s on 16 vCPUs (AMD EPYC).", "r²SCAN single point in VASP, and its Bader charges in critic2 (216 atoms): 141 s on 16 vCPUs (AMD EPYC).", "r²SCAN single points without a core hole and with each, in VASP, from a semilocal warm-up, 3 runs (216 to 217 atoms): 120 to 299 s each on 16 vCPUs (AMD EPYC).", "HSE06 single point without a core hole, in VASP, from a semilocal warm-up, 3 runs (216 to 217 atoms): 224 to 596 s each on 16 vCPUs (AMD EPYC, Intel Xeon).", "HSE06 single point with a core hole, in VASP, from a semilocal warm-up, 4 runs (216 to 217 atoms): 317 to 484 s each on 16 vCPUs (AMD EPYC).", "PBEsol single points without a core hole and with each, in VASP, from a semilocal warm-up, 3 runs (216 to 217 atoms): 136 to 253 s each on 16 vCPUs (AMD EPYC).", "PBEsol single point without a core hole, in VASP, from a semilocal warm-up (216 atoms): 80 s on 16 vCPUs (AMD EPYC)."]}